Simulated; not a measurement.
{"formula": "Hf5Al3N", "space_group": "P6_3/mcm", "property": "electron–phonon coupling and superconductivity", "method": {"name": "An attempt at harmonic phonons and their coupling to the electrons by linear response in PBEsol, with spin–orbit coupling", "program": "dft", "known_error": "In our tests on 11 heavy superconductors it gave 0.4 to 3.4 times the measured transition temperatures, and typically 0.8 times."}, "notes": ["The second relaxation has no spin–orbit coupling.", "It's in PBEsol since we don't run r²SCAN's linear response with spin–orbit coupling."], "structure": {"cell": {"a": 8.053, "c": 5.651}, "sites": [["Hf", "4d", "1/3", "2/3", 0], ["Hf", "6g", 0.225, 0, 0.25], ["Al", "6g", 0.5962, 0, 0.25], ["N", "2b", 0, 0, 0]], "relaxed_in": "r²SCAN", "starting_structure": "a calculated one from the Materials Project"}, "values": {"electron_phonon_coupling_lambda": null, "superconducting_temperature_K": null}, "ground_state": {"method": "r²SCAN", "program": "dft", "energy_above_hull_meV_per_atom": 50, "magnetic_order": "none"}, "notes_on_the_results": {"notes": ["No value is given. In PBEsol it has an imaginary harmonic phonon, of 2.2i meV at Γ. The crystal may distort, or be held by its atoms' own motion, or the functional may be wrong. A mode this small can also come from too few k-points. Over the two modes of that frequency, Al has 54% of the atoms' mean square displacement and Hf 46%. That displacement is 57% along c and 43% in the plane of a and b. Of the mean square motion between Al and its nearest neighbours (Hf), 2% is along the bonds and the rest across them. For the linear response, the crystal was first relaxed again in PBEsol, where its volume is 1.9% smaller."]}, "run_times": {"this_property": ["PBEsol single point, 2 runs (18 atoms): 8 s (36 k-points) and 19 s (324 k-points) on 4 vCPUs (AMD EPYC).", "PBEsol relaxation (18 atoms, 175 k-points, 6 steps): 11 s on 16 vCPUs (Intel Xeon).", "PBEsol+SOC DFPT electron–phonon coupling with its ground state, Boltzmann resistivity and Eliashberg equations, completed despite an imaginary phonon (18 atoms, 6×6×6 k-mesh, 2×2×2 q-mesh, 16×16×16 fine k- and q-mesh): 2.1 h on 60 vCPUs (Intel Xeon).", "Together these used 124 vCPU-hours."]}}